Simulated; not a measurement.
{"formula": "Y3Mg3PtCuAg", "space_group": "P-6", "property": "relaxed structure and formation energy", "method": {"name": "r²SCAN", "program": "dft", "known_error": "On alloys and other crystals with few anions or none in our tests, it missed measured formation enthalpies by 0.05 eV per atom and volumes by 1.5% on average. Its competing phases and elements may have used any of our builds. Put on one zero, their energies agreed within 0.13 meV per atom in nine of ten, but about one magnetic run in fifty ended in another state."}, "notes": ["A learned potential took the relaxation's first steps, and DFT finished it. No distortion of lower symmetry was looked for, except any that an order of spins or orbitals brings, so the crystal may be unstable against one.", "The values with spin–orbit coupling rest on a further run, with no atom moved. All the others leave it out.", "The hull is built from a list of measured and predicted phases of these elements, in the same method. Most of those were relaxed by a learned potential and then loosely by DFT, which in a few left the potential's cell as it was.", "In our tests the cohesive energies of 22 transition metals missed by 0.4 eV per atom on average, and a compound carries its elements' errors in proportion.", "The states at the Fermi level are averaged over about 0.1 eV.", "Our list of phases has no other structure of this formula, so none was compared."], "values": {"formation_energy_eV_per_atom": -0.515, "energy_above_hull_meV_per_atom": 0, "cohesive_energy_eV_per_atom": 3.84, "band_gap_eV": 0.0, "states_at_fermi_level_per_eV_per_atom": 0.79, "unenhanced_sommerfeld_coefficient_mJ_per_K2_per_mol_of_atoms": 1.87, "density_g_per_cm3": 5.9, "volume_Å3_per_atom": 22.07, "magnetic_order": "none", "formation_energy_with_spin_orbit_eV_per_atom": -0.514, "band_gap_with_spin_orbit_eV": 0.0, "states_at_fermi_level_with_spin_orbit_per_eV_per_atom": 0.78, "dimensions_of_bonding": 3, "is_polar": false, "nearest_neighbours_Å": {"Mg–Cu": 2.7, "Y–Pt": 2.94, "Mg–Ag": 2.95}, "neighbours": {"Y": "2 Pt at 2.94 Å, 2 Ag at 3.13 Å, 1 Cu at 3.14 Å and 6 Mg (2 at 3.30, 2 at 3.32 and 2 at 3.43 Å)", "Mg": "2 Cu at 2.70 Å, 1 Ag at 2.95 Å, 1 Pt at 2.96 Å, 2 Mg at 3.18 Å and 6 Y (2 at 3.30, 2 at 3.32 and 2 at 3.43 Å)", "Pt": "6 Y at 2.94 Å and 3 Mg at 2.96 Å", "Cu": "6 Mg at 2.70 Å and 3 Y at 3.14 Å", "Ag": "3 Mg at 2.95 Å and 6 Y at 3.13 Å"}, "shortest_distances_of_other_pairs_Å": {"Y–Y": 3.77, "Pt–Pt": 3.95, "Cu–Cu": 3.95, "Ag–Ag": 3.95}, "lowest_mixture_of_other_formulas": [{"formula": "Y3Mg3Pt2Cu", "space_group": "P-62m", "share_of_atoms": 0.5, "formation_energy_eV_per_atom": -0.747, "structure_is_from": "OQMD"}, {"formula": "YMgAg", "space_group": "P-62m", "share_of_atoms": 0.333, "formation_energy_eV_per_atom": -0.284, "structure_is_from": "the Materials Project"}, {"formula": "Y2MgCu2", "space_group": "P4/mbm", "share_of_atoms": 0.106, "formation_energy_eV_per_atom": -0.232, "structure_is_from": "the Materials Project"}, {"formula": "Y5Mg13Cu5", "space_group": "Cmcm", "share_of_atoms": 0.061, "formation_energy_eV_per_atom": -0.157, "structure_is_from": "the Materials Project"}], "energy_above_that_mixture_meV_per_atom": -12}, "structure": {"cell": {"a": 7.624, "c": 3.946}, "sites": [["Y", "3j", 0.3137, 0.0689, 0], ["Mg", "3k", 0.092, 0.6659, 0.5], ["Pt", "1b", 0, 0, 0.5], ["Cu", "1c", "1/3", "2/3", 0], ["Ag", "1f", "2/3", "1/3", 0.5]], "relaxed_in": "r²SCAN", "before_relaxation": {"source": "a calculated one from the Open Quantum Materials Database", "space_group": "P-6", "cell": {"a": 7.595, "c": 4.003}, "sites": [["Y", "3j", 0.3146, 0.0683, 0], ["Mg", "3k", 0.0914, 0.6672, 0.5], ["Pt", "1b", 0, 0, 0.5], ["Cu", "1c", "1/3", "2/3", 0], ["Ag", "1f", "2/3", "1/3", 0.5]]}}, "notes_on_the_results": {"notes": ["The formation energy is relative to hcp Y (ferromagnetic in r²SCAN, unlike the real metal; the moments lower that metal by about 40 meV per Y atom), hcp Mg, fcc Pt, fcc Cu and fcc Ag.", "No lower state came from starting with parallel or opposed spins."]}, "run_times": {"relaxation_and_ground_state": ["The learned potential PET-MAD, first guess at the structure, which DFT may not use (9 atoms): 15 s on 4 vCPUs (AMD EPYC).", "r²SCAN single point, 9 runs (9 atoms): from 10 s (225 k-points, light settings) to 29 s (588 k-points) on 4 vCPUs (AMD EPYC), summing to 2.6 min.", "r²SCAN single point, 10 runs (spin-polarised, light settings): from 12 s (18 atoms, 5×5×5 k-mesh) to 60 s (18 atoms, 162 k-points) on 16 vCPUs (AMD EPYC), summing to 4.9 min.", "r²SCAN relaxation, 2 runs (9 atoms): 13 s (250 k-points, 7 steps) and 19 s (588 k-points, 6 steps) on 16 vCPUs (AMD EPYC).", "r²SCAN single point with band energies (9 atoms, 250 k-points, bands at 152 k-points): 12 s on 16 vCPUs (AMD EPYC).", "r²SCAN single point with density of states (9 atoms, 128 k-points, 1,024-point k-mesh for the density of states): 11 s on 16 vCPUs (AMD EPYC).", "r²SCAN+SOC single point with density of states (9 atoms, 128 k-points, 1,024-point k-mesh for the density of states): 32 s on 16 vCPUs (AMD EPYC).", "Together these used 1.9 vCPU-hours."]}}